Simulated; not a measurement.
{"formula": "LaMg3Bi3", "space_group": "R-3", "property": "self-trapping of a carrier as a small polaron", "of": {"carrier": "hole"}, "method": {"name": "r²SCAN+rVV10 supercell at one k-point, searched from several distortions in PBEsol, with the carrier's self-interaction avoided by taking its energy from an orbital of the distorted, neutral cell and its forces from a run with a twentieth of it", "program": "VASP 6.6.1, with our DFT code for the permittivities", "known_error": "In 34 cases in oxides and halides, of which only three were free holes, it agreed with measurement on whether a carrier traps itself."}, "notes": ["A starting distortion around a single atom was calculated for Bi, and for no other element.", "The values leave out spin–orbit coupling.", "The remaining notes are on the crystal's structure and ground state.", "Without spin–orbit coupling, the gap in r²SCAN+rVV10 of a compound of Pb, Bi or Po can be far wider than the real one, as it is in PbTe and Bi₂Te₃.", "With spin–orbit coupling a gap in r²SCAN+rVV10 is usually too narrow, so it needn't be nearer the real one than the gap without."], "structure": {"cell": {"a": 8.25, "c": 22.95}, "sites": [["La", "6c", 0, 0, 0.1663], ["Mg", "18f", 0.0022, 0.3343, 0.6235], ["Bi", "18f", 0.0014, 0.3319, 0.42]], "relaxed_in": "r²SCAN+rVV10", "starting_structure": "a guess, made by putting other elements into another crystal's structure, and relaxing or resizing it with learned potentials"}, "values": {"trapping_energy_eV": 0.0}, "ground_state": {"method": "r²SCAN+rVV10", "program": "our DFT code", "energy_above_hull_meV_per_atom": 0, "magnetic_order": "none"}, "notes_on_the_results": {"notes": ["The supercell has 56 atoms, and its images lie 12.2 Å apart. In that cell, at one mean-value k-point, away from Γ, VASP relaxed one starting distortion with PBEsol, in which it never bound the hole, and then that one with r²SCAN+rVV10. In r²SCAN+rVV10, at that k-point, the undistorted cell's highest filled orbital is 82% on Bi and 13% on La, counting only what lies within spheres about the atoms.", "No self-trapped hole was found. From the likeliest starting structure it spread too far to count as localised in both functionals, even when the forces that it exerts on the atoms were artificially increased. So the trapping energy is given as 0. A large polaron, wider than the cell, isn't ruled out."]}, "run_times": {"this_property": ["Our DFT code, r²SCAN single point, 2 runs (14 atoms): 7 s (25 k-points) and 18 s (98 k-points) on 4 vCPUs (AMD EPYC).", "Our DFT code, r²SCAN single point with band energies, 2 runs (14 atoms, 25 k-points): 8 s (bands at 32 k-points) and 15 s (bands at 44 k-points) on 16 vCPUs (AMD EPYC).", "Our DFT code, r²SCAN single point with band energies (14 atoms, 25 k-points, bands at 15 k-points): 11 s on 4 vCPUs (AMD EPYC).", "Our DFT code, r²SCAN DFPT Γ-point phonons, permittivity and Born charges with their ground state (14 atoms, 4×4×4 k-mesh, 6×6×6 k-mesh for the density and further k-points of its own for the field's response): 3.4 min on 16 vCPUs (AMD EPYC)."]}}